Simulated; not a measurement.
{"formula": "Cu3PdBr8", "space_group": "C2/m", "property": "refractive index and optical absorption", "method": {"name": "r²SCAN+rVV10 by independent particles, moved to HSE06's gap, without excitons, local fields, phonons or spin–orbit coupling", "program": "dft", "known_error": "We have no test on magnets, and in our tests on 54 other crystals with direct gaps over 1.2 eV, it missed the refractive index measured below the gap by 3% on average."}, "notes": ["The onsets share the error of HSE06's gap. In our tests on 44 magnetic insulators of 3d metals, HSE06 missed the measured gap, mostly an edge of absorption, by 0.7 eV on average, and was usually too wide.", "The remaining notes are on the crystal's structure and ground state.", "r²SCAN binds monovalent Cu in halides too weakly against divalent Cu and the metal, by 0.3 to 0.5 eV for each Cu atom in our tests against measurement. So it makes the real CuCl, CuBr and CuI unstable, and halides with less Cu too stable.", "Without a U, the gap in r²SCAN+rVV10 of a compound with moments on an open d shell can be several times too narrow.", "r²SCAN+rVV10 can choose the wrong magnetic order, or give one to a crystal that really has none."], "caution": "Some of these results are doubtful; see the notes after them.", "values": {"refractive_index_at_long_wavelengths": 2.36, "electronic_permittivity": 5.56, "refractive_index_at_589_nm": 2.96, "refractive_index_at_589_nm_by_polarisation": {"nearly perpendicular to the bc plane": 2.02, "at 3° from c": 3.04, "along b": 3.6}, "birefringence_at_long_wavelengths": 0.819, "birefringence_at_589_nm": 1.576, "abbe_number": null, "onset_of_direct_absorption_at_1_per_μm_eV": 2.12, "onset_above_band_gap_eV": 0.26, "onset_of_direct_absorption_at_10_per_μm_eV": 2.39, "direct_absorption_at_589_nm_per_μm": 0.8, "efficiency_of_an_ideal_solar_cell_0.5_μm_thick_by_direct_absorption_percent": 18.1}, "structure": {"cell": {"a": 14.541, "b": 6.99, "c": 7.082, "beta": 121}, "sites": [["Cu", "2a", 0, 0, 0], ["Cu", "4e", 0.25, 0.25, 0], ["Pd", "2b", 0, 0.5, 0], ["Br", "4i", 0.2322, 0, 0.7482], ["Br", "4i", 0.2537, 0, 0.2411], ["Br", "8j", -0.004, 0.2481, 0.7577]], "relaxed_in": "r²SCAN+rVV10", "starting_structure": "a calculated one from the Alexandria database"}, "ground_state": {"method": "r²SCAN+rVV10", "program": "dft", "energy_above_hull_meV_per_atom": 9, "magnetic_order": "antiferromagnetic"}, "notes_on_the_results": {"notes": ["Every transition is moved up by 1.41 eV, which makes the least direct gap 1.91 eV, as in HSE06. The band gap in HSE06 is 1.86 eV, and without phonons nothing is absorbed between the two.", "The transition across r²SCAN+rVV10's least direct gap is forbidden or nearly so: its Kane energy 2|p|²/m is under 0.01 eV. The first transition at that point whose mean Kane energy is 1 eV or more lies 2.83 eV higher.", "Some polarisation reaches 1 per μm at 2.09 eV, and at 2.27 eV all of them do, a spread of 0.18 eV. The first polarisation lies at 15° from c and the last nearly perpendicular to the bc plane, 81° apart. In between, the strongest absorption falls back to 1.6 per μm, at 2.18 eV.", "Up to 9 eV, the mean ε₂, smoothed by 0.1 eV, has peaks of 11 at 2.5 eV, 4.1 at 3.8 eV and 3.9 at 4.9 eV.", "Light of 589 nm lies above the direct gap, so the index there is the real part of a complex one, which we haven't tested and which can change fast with the wavelength. The mean index rises by 0.0670 from 656 to 486 nm, for an Abbe number of 29.4, which doesn't count, since the crystal absorbs at or near those wavelengths.", "Sunlight (AM1.5G) offers 18.0 mA/cm² above the band gap of 1.86 eV, of which a film 500 nm thick on a mirror, with no reflection at its front, absorbs 12.7 by direct transitions. With only the radiative loss of a perfect absorber with that gap, a film's efficiency would be 18.1%. That is as uncertain as the absorption near the edge.", "The shift exceeds the gap that it corrects, so the strength of the absorption near the edge is uncertain. Where that absorption is strong, the index is uncertain too, even at long wavelengths. In a magnet one shift for all transitions is crude, and those within an ion's own shell, which colour many such crystals, are missing. Its magnetic order, with its orbitals, has less symmetry than the given structure, and so adds to any difference between polarisations. Domains, or warmth, would average that part out. Local fields would lower the index and the absorption most for light polarised perpendicular to its chains.", "The remaining notes are on the crystal's structure and ground state.", "A non-collinear magnetic order, of which none was calculated, is likely to be lower.", "In its magnetic order, a distortion shifts atoms by up to 0.02 Å, which is averaged out in the structure that is given."]}, "run_times": {"this_property": ["HSE06 single point with band energies (24 atoms, 18 k-points, bands at 9 k-points, spin-polarised): 2.5 min on 32 vCPUs (Intel Xeon).", "r²SCAN+rVV10 single point with independent-particle optics (24 atoms, 144 k-points, 36-point k-mesh for the optics, 253 bands, k·p interpolation between the k-points, spin-polarised): 2.3 min on 16 vCPUs (AMD EPYC).", "r²SCAN+rVV10 single point with independent-particle optics (24 atoms, 144 k-points, 1 k-point for the optics, 46 empty bands, spin-polarised): 2.1 min on 16 vCPUs (AMD EPYC).", "Together these used 2.5 vCPU-hours."]}}